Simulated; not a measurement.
{"formula": "Gd3ScO", "space_group": "Pm-3m", "property": "relaxed structure and formation energy", "method": {"name": "r²SCAN", "program": "dft", "known_error": "On compounds other than oxides and halides in our tests, it missed measured formation enthalpies by 0.06 eV per atom and volumes by 1.6% on average. Its competing phases and elements may have used one too. Put on one zero, their energies agreed within 0.13 meV per atom in nine of ten, but about one magnetic run in fifty ended in another state."}, "notes": ["A learned potential took the relaxation's first steps, and DFT finished it. No distortion of lower symmetry was looked for, except any that an order of spins or orbitals brings, so the crystal may be unstable against one.", "The hull is built from a list of measured and predicted phases of these elements, in the same method. Most of those were relaxed by a learned potential and then loosely by DFT, which in a few left the potential's cell as it was.", "In our tests the cohesive energies of 22 transition metals missed by 0.4 eV per atom on average, and a compound carries its elements' errors in proportion.", "The states at the Fermi level are averaged over about 0.1 eV.", "The formation energy is relative to ferromagnetic hcp Gd, hcp Sc (ferromagnetic in r²SCAN, unlike the real metal; the moments lower it by about 40 meV per atom) and O₂ molecules.", "Our list of phases has no other structure of this formula, so none was compared.", "r²SCAN can give a metal moments that are too large, or that the real one lacks, and can choose the wrong order."], "caution": "Some of these results are doubtful; see the notes after them.", "values": {"formation_energy_eV_per_atom": -1.17, "energy_above_hull_meV_per_atom": 116, "cohesive_energy_eV_per_atom": 4.96, "band_gap_eV": 0.0, "states_at_fermi_level_per_eV_per_atom": 0.98, "unenhanced_sommerfeld_coefficient_mJ_per_K2_per_mol_of_atoms": 2.3, "density_g_per_cm3": 7.42, "volume_Å3_per_atom": 23.83, "magnetic_order": "antiferromagnetic", "kind_of_order_is_decided_in_this_method": true, "net_moment_μB_per_formula_unit": 0.0, "dimensions_of_bonding": 3, "is_polar": false, "nearest_neighbours_Å": {"Gd–O": 2.46, "Gd–Sc": 3.48}, "neighbours": {"Gd": "2 O at 2.46 Å (180° apart), 8 Gd at 3.48 Å and 4 Sc at 3.48 Å", "Sc": "12 Gd at 3.48 Å [cuboctahedron]", "O": "6 Gd at 2.46 Å [OGd₆ octahedron]"}, "lowest_mixture_of_other_formulas": [{"formula": "Gd", "share_of_atoms": 0.6}, {"formula": "Sc2O3", "space_group": "Ia-3", "share_of_atoms": 0.333, "formation_energy_eV_per_atom": -3.857, "structure_is_from": "the Materials Project"}, {"formula": "Sc", "share_of_atoms": 0.067}], "energy_above_that_mixture_meV_per_atom": 116}, "structure": {"cell": {"a": 4.921}, "sites": [["Gd", "3c", 0, 0.5, 0.5], ["Sc", "1a", 0, 0, 0], ["O", "1b", 0.5, 0.5, 0.5]], "relaxed_in": "r²SCAN", "before_relaxation": {"source": "a calculated one from the Alexandria database", "space_group": "Pm-3m", "cell": {"a": 4.92}, "sites": [["Gd", "3c", 0, 0.5, 0.5], ["Sc", "1a", 0, 0, 0], ["O", "1b", 0.5, 0.5, 0.5]]}}, "notes_on_the_results": {"notes": ["In its magnetic order, a distortion strains the crystal by up to 0.6% and shifts atoms by up to 0.06 Å, which is averaged out in the structure that is given."]}, "run_times": {"relaxation_and_ground_state": ["The learned potential PET-OMat, first guess at the structure, which DFT may not use (5 atoms): 7 s on 4 vCPUs (AMD EPYC).", "r²SCAN single point, 12 runs (spin-polarised): from 6 s (5 atoms, 5×5×5 k-mesh) to 2.5 min (10 atoms, 384 k-points) on 4 vCPUs, summing to 6.7 min.", "r²SCAN relaxation, 4 runs (spin-polarised): from 27 s (5 atoms, 500 k-points, 5 steps) to 89 s (10 atoms, 192 k-points, 7 steps) on 4 vCPUs, summing to 4.1 min.", "r²SCAN single point, 3 runs (spin-polarised, light settings): from 15 s (5 atoms, 256 k-points) to 56 s (10 atoms, 128 k-points) on 4 vCPUs, summing to 94 s.", "r²SCAN single point with band energies (10 atoms, 432 k-points, bands at 121 k-points, spin-polarised): 29 s on 16 vCPUs (AMD EPYC).", "Together these used 58 vCPU-minutes."]}}